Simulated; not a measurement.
{"subject": "In₂O₃ with Re on 3.12% of the In sites (9.5×10²⁰ cm⁻³)", "series": ["Dopants on 3.12% of the In sites of In₂O₃ (9.5×10²⁰ cm⁻³)", "Re on In in In₂O₃"], "host": {"name": "In₂O₃", "space_group": "Ia-3", "conventional_vectors_ang": {"a": [0.0, 0.0, -10.157], "b": [0.0, 10.157, 0.0], "c": [10.157, 0.0, 0.0]}, "about": "Its lattice was relaxed beforehand in our DFT code, with r²SCAN.", "conduction_edge_at": "Γ", "valence_edge_at": "0.19 of the way from Γ to H"}, "cell": {"about": "One neutral dopant in a periodic cell with the undoped lattice, so the dopants form an ordered array, all of them substitutional, with no pairs, clusters or compensating defects. It doesn't show whether so much can be dissolved, or how much of it would be active in a real sample. In particular, one neutral dopant can't form a negative DX centre by taking another's electron.", "formula": "In31O48Re", "nearest_dopants_apart_ang": 10.2, "vectors_ang": [[10.157, 0.0, 0.0], [0.0, 10.157, 0.0], [0.0, 0.0, 10.157]]}, "structure": {"method": "r²SCAN in VASP 6.6.1 (our patched build), on a k-mesh of 3×3×3, through Γ, with our own optimiser. PBEsol first relaxed 14 starts with no symmetry in a cell of 80 atoms: the dopant on each of the 2 distinct sites, and on the best one or two, with its neighbours moved out or in, with a bond broken in either of two ways, and shaken. r²SCAN then relaxed the lowest few there, each with the symmetry that it nearly had, and the best once more with no symmetry and a bond stretched. That search was repeated in a cell of 40 atoms, where free electrons cost more, and its best form, if new, was tried too. A form with less symmetry is taken only if it's lower by about 0.03 eV. In r²SCAN, a dopant whose valence differs from the replaced atom's began with a moment, and unless one is given lost it, or was lower without it. A hybrid's own relaxation, which wasn't run, might trap a carrier that this leaves free.", "known_error": "The search can miss a lower form for a dopant with two or more spare electrons. ", "site": "In 8b, beside 6 O", "point_group": "-3", "keeps_the_site's_symmetry": true, "dopant's_move_ang": 0.0, "bonds_ang": ["O 2.056", "O 2.056", "O 2.056", "O 2.056", "O 2.056", "O 2.056"], "moment_bohr_magnetons": 2.99, "the_replaced_atom's_bonds_ang": ["O 2.183", "O 2.183", "O 2.183", "O 2.183", "O 2.183", "O 2.183"], "atoms_near_the_dopant_ang": ["Re 0.000 0.000 0.000", "O 0.888 -1.341 -1.281", "O 1.281 -0.888 1.341", "O 1.341 1.281 -0.888", "O -0.888 1.341 1.281", "O -1.281 0.888 -1.341", "O -1.341 -1.281 0.888", "In 2.201 0.008 -2.547", "In -2.547 2.201 0.008", "In -0.008 2.547 -2.201", "In -2.201 -0.008 2.547", "In 2.547 -2.201 -0.008", "In 0.008 -2.547 2.201", "In -2.878 -0.016 -2.535", "In 2.535 2.878 0.016", "In 0.016 2.535 2.878", "In 2.878 0.016 2.535", "In -2.535 -2.878 -0.016", "In -0.016 -2.535 -2.878", "O -0.959 -3.663 -1.343", "O 1.343 0.959 3.663", "O 3.663 1.343 0.959", "O 0.959 3.663 1.343", "O -1.343 -0.959 -3.663", "O -3.663 -1.343 -0.959", "O 0.975 1.423 -3.714", "O 3.714 -0.975 -1.423", "O 1.423 -3.714 0.975", "O -0.975 -1.423 3.714", "O -3.714 0.974 1.423", "O -1.423 3.714 -0.975"], "other_forms": [{"energy_over_it_eV": 0.42, "site": "In 24d, beside 6 O", "point_group": "2", "keeps_the_site's_symmetry": true, "dopant's_move_ang": 0.04, "bonds_ang": ["O 2.039", "O 2.039", "O 2.064", "O 2.064", "O 2.083", "O 2.083"], "moment_bohr_magnetons": 3.0}, {"energy_over_it_eV": 1.51, "site": "In 24d, beside 6 O", "point_group": "2", "keeps_the_site's_symmetry": true, "dopant's_move_ang": 0.03, "bonds_ang": ["O 1.997", "O 1.997", "O 2.004", "O 2.004", "O 2.132", "O 2.132"]}]}, "lattice_strain": {"method": "r²SCAN in VASP 6.6.1 (our patched build): the doped cell's stress, less the undoped cell's and corrected for the plane waves' cutoff and the forces left on its atoms, over the host's stiffness. This is the strain that would free the cell, to first order, averaged over the dopant's orientations. It includes the free carriers' own effect. The bands below are at the undoped lattice, and the gap's further change is the undoped host's under this strain, in r²SCAN.", "known_error": "Against measured lattices, for 17 dopants in Si, Ge, diamond, GaAs, GaSb and two oxides, the median error in the strain over the dopants' density was 0.25 Å³, or 9%, with every sign right, which passed our check. In those oxides, Nb's in SrTiO₃ was 1% too large, and Sn's in In₂O₃ 37% too small. It has no layered host.", "mean_linear_strain_percent": 0.047, "linear_strain_over_the_dopants'_density_ang3": 0.49, "gap's_further_change_eV": -0.008}, "bands": {"method": "Each method is a self-consistent run in VASP 6.6.1 (our patched build) on the structure above, with a Gaussian smearing of 0.08 eV and no spin–orbit coupling. Our own script unfolds its orbitals by projecting them on the host's Bloch states. A doped cell's band edge is where most of the weight of the host's edge state has gone, so the dopant's own states may lie in the gap beyond it. Where the dopant splits degenerate states, an edge or valley is the mean of those that fold onto one k-point of the cell. Changes are from the same cell with no dopant, and an edge's own shift is against the mean potential at the cores of the host's atoms beyond the dopant's neighbours. A share on an atom is that of the weight within all the atoms' spheres. Carriers count as free where over half of their orbital (or 35%, if that gives a whole number of them) lies on the host's few states nearest the edge, or nearly all on its nearest dozen, and the edge itself holds some. Two filled orbitals that share one such state evenly count as one. The plane waves reach 430 eV, with the PAW files In_d_GW, O_GW and Re_pv. The undoped host's Fermi surface for that many carriers comes from fine k-meshes of its primitive cell, in the same method, at 0 K, and gives the rigid bands' values. The unfolded band's shift and slope at one pair of k-points then give the values with the dopant, and those with the same carriers in a uniform background in its place. Those points lie away from the array's Bragg planes, on HSE06's surface for the nearest of 0.5, 1, 2 or 3 carriers in the cell. An ordered array also slows an orbital just by mixing in the host's states that it folds nearby, as a random alloy wouldn't. So the slope is divided by that which the same mixture of up to 14 of the nearest would have in the rigid bands. The Fermi level and the edges keep the array's repulsion between those states, except among nearly level ones, whose mean is taken. The optical mass is ne²/ε₀ωp², with ωp unscreened, so a measured plasma edge lies lower by about √ε∞. It has no enhancement by phonons. None of these functionals has the carriers' dynamical screening, which narrows a real doped crystal's gap, and only the hybrid has part of their exchange. The absorption edge is the lowest vertical transition that the carriers don't block, whether or not it's allowed, with no excitons or band tails. The band that holds no carriers is taken to shift as its edge does. The array folds host states near the conduction edge onto each other, and the dopant's self-consistent potential mixes them. The scattering potential is the root-mean-square matrix element between those that first become nearly level, about 1.21 eV from the edge and 0.62 Å⁻¹ apart, times the cell's volume. Where a second band is nearly level at the same wavevector, the mean includes the element with it too, which may be zero by symmetry. In the Born approximation the rate of scattering between them goes as its square. It isn't a mobility, and says nothing of scattering between other states. It's left out where the dopant mixes them strongly with further levels. Levels are from the doped cell's valence edge, and their ranges are over the k-points that were run. The dopant's own are the states with over a quarter of their weight on it, within the energies that were looked at.", "known_error": "The masses missed our check against measured plasma energies: for 10 pairs of host and dopant, HSE06's median error was 32%, and the meta-GGAs' 19 to 34%. In HSE06, Mo in In₂O₃ got no mass, and counts as a miss. P in Ge was within 1%, Sn in In₂O₃ about 10% too light, C in GaAs 45% too heavy, and Nb in SrTiO₃ 65% too light. Two labs' masses for Al in ZnO themselves differ by a factor of 1.8. The rise of the absorption edge, or of the Fermi level over the valence edge, missed our check: for 10 donors in oxides and GaN, HSE06's was always above the measured one, by a median of 0.24 eV, or 82%, and the meta-GGAs' by 0.23 to 0.29 eV. It had the right order in 39 of the 41 pairs of one lab's samples that differ by over 0.05 eV. The gap's narrowing by carriers missed our check: for Si in β-Ga₂O₃ and Zn in GaAs, HSE06 gave only about 12% of that inferred from measurements, and the meta-GGAs about 5%. Which of a dopant's carriers are bound, and its own levels, weren't checked against measurements, and one dopant in a cell can't be a mixture of charge states. Mo on 6.25% of In₂O₃'s In sites has no free electrons here in HSE06, though measured Mo-doped films have 2 to 5×10²⁰ cm⁻³. In our tests on F in ZnO and Al in Si, a cutoff of 620 eV with finer grids moved the meta-GGAs' change of gap, Fermi level and mass by at most 1%. For Al in 54 atoms of Si, a finer k-mesh moved HSE06's by 3%, 1% and under 1%. The array's shape matters. For 147 dopants in two shapes of cell, scaled to one concentration, r²SCAN's change of gap differed by a median of 0.012 eV (28% of it), and for one in ten by over 0.04 eV, or more than its own size. Between two shapes of cell, for 120 donors and acceptors in r²SCAN, the dopant's effect on the Fermi level differed by a median of 0.006 eV (2% of its depth), and for one in ten by over 0.04 eV (9%). Its effect on the mass differed by under 4% of the mass for nine in ten. ", "HSE06, a screened hybrid": {"k_mesh": "2×2×2, shifted off Γ", "spin": "It was started with a moment, and the array's moments are all parallel. An edge's level is the two spins' mean.", "outcome": "Each dopant gives 1 free electron to the host's conduction band, or 9.5×10²⁰ cm⁻³.", "moment_bohr_magnetons": {"cell": 3.27, "in_the_dopant's_sphere": 2.42, "in_its_neighbours'": 0.13}, "undoped_gap_eV": 2.587, "gap_change_eV": -0.012, "conduction_edge": {"shift_eV": -0.064, "weight_kept_percent": 98, "on_the_dopant_percent": 1.4, "minority_spin_over_majority_eV": 0.05}, "valence_edge": {"shift_eV": -0.052, "weight_kept_percent": 87, "on_the_dopant_percent": 0.2, "minority_spin_over_majority_eV": 0.023}, "free_electrons": {"with_the_dopant": {"fermi_level_above_the_conduction_edge_eV": 1.192, "fermi_level_above_the_valence_edge_eV": 3.767, "absorption_edge's_rise_eV": 1.179, "optical_mass_in_electron_masses": 0.382, "unscreened_plasma_energy_eV": 1.86}, "undoped_in_a_uniform_background": {"gap_change_eV": -0.108, "fermi_level_above_the_conduction_edge_eV": 1.23, "absorption_edge's_rise_eV": 1.133, "optical_mass_in_electron_masses": 0.367, "unscreened_plasma_energy_eV": 1.89}, "undoped_with_rigid_bands": {"fermi_level_above_the_conduction_edge_eV": 1.201, "absorption_edge's_rise_eV": 1.211, "optical_mass_in_electron_masses": 0.374, "unscreened_plasma_energy_eV": 1.88, "states_at_the_fermi_level_per_eV_cm3": 1.5e+21}}, "band_at_the_fermi_surface": {"slope_over_the_undoped_band's": 0.98, "with_only_the_seven_nearest_put_down_to_the_array": 0.98, "with_the_array's_own_slowing": 0.98, "weight_kept_percent": 97, "on_the_dopant_percent": 2.0, "mostly_in_its_shell": "d", "on_the_replaced_atom_when_undoped_percent": 1.7}, "scattering_potential_for_electrons_eV_ang3": 29.0, "impurity_bands_in_the_gap": [{"spin": "majority", "mean_eV": 1.33, "range_eV": [1.19, 1.39], "filled_percent": 100, "on_the_dopant_percent": 64, "on_its_neighbours_percent": 20, "can_hold_electrons": 3}], "dopant's_own_levels": [{"shell": "d", "lies": "in the gap", "spin": "majority", "mean_eV": 1.33, "range_eV": [1.21, 1.38], "filled_percent": 100, "on_the_dopant_percent": 64}, {"shell": "d", "lies": "in the conduction band", "spin": "minority", "mean_eV": 4.98, "range_eV": [4.8, 5.29], "filled_percent": 0, "on_the_dopant_percent": 47}], "energies_looked_at_eV": [-1.1, 6.1]}, "r²SCAN, a meta-GGA": {"k_mesh": "3×3×3, through Γ", "spin": "It was started with a moment, and the array's moments are all parallel. An edge's level is the two spins' mean.", "outcome": "Each dopant gives 1 free electron to the host's conduction band, or 9.5×10²⁰ cm⁻³.", "moment_bohr_magnetons": {"cell": 3.0, "in_the_dopant's_sphere": 2.37, "in_its_neighbours'": 0.16}, "undoped_gap_eV": 1.647, "gap_change_eV": 0.085, "conduction_edge": {"shift_eV": 0.034, "weight_kept_percent": 89, "on_the_dopant_percent": 4.3, "split_in_the_majority_spin_between": [{"shift_eV": -0.377, "weight_percent": 10}, {"shift_eV": 0.042, "weight_percent": 89}], "minority_spin_over_majority_eV": -0.017}, "valence_edge": {"shift_eV": -0.051, "weight_kept_percent": 87, "on_the_dopant_percent": 0.2, "minority_spin_over_majority_eV": 0.017}, "free_electrons": {"with_the_dopant": {"fermi_level_above_the_conduction_edge_eV": 1.162, "fermi_level_above_the_valence_edge_eV": 2.895, "absorption_edge's_rise_eV": 1.251, "optical_mass_in_electron_masses": 0.407, "unscreened_plasma_energy_eV": 1.8}, "undoped_in_a_uniform_background": {"gap_change_eV": -0.02, "fermi_level_above_the_conduction_edge_eV": 1.212, "absorption_edge's_rise_eV": 1.204, "optical_mass_in_electron_masses": 0.388, "unscreened_plasma_energy_eV": 1.84}, "undoped_with_rigid_bands": {"fermi_level_above_the_conduction_edge_eV": 1.207, "absorption_edge's_rise_eV": 1.219, "optical_mass_in_electron_masses": 0.389, "unscreened_plasma_energy_eV": 1.84, "states_at_the_fermi_level_per_eV_cm3": 1.6e+21}, "rigid_bands'_change_with_spin_orbit_coupling": {"fermi_level's_depth_eV": -0.001, "optical_mass_percent": 0}}, "band_at_the_fermi_surface": {"slope_over_the_undoped_band's": 0.96, "with_only_the_seven_nearest_put_down_to_the_array": 0.96, "with_the_array's_own_slowing": 0.95, "weight_kept_percent": 96, "on_the_dopant_percent": 2.4, "mostly_in_its_shell": "d", "on_the_replaced_atom_when_undoped_percent": 1.8}, "scattering_potential_for_electrons_eV_ang3": 28.0, "impurity_bands_in_the_gap": [{"spin": "majority", "mean_eV": 1.4, "range_eV": [1.25, 1.48], "filled_percent": 100, "on_the_dopant_percent": 65, "on_its_neighbours_percent": 18, "can_hold_electrons": 3}], "dopant's_own_levels": [{"shell": "d", "lies": "in the gap", "spin": "majority", "mean_eV": 1.41, "range_eV": [1.25, 1.48], "filled_percent": 100, "on_the_dopant_percent": 65}, {"shell": "d", "lies": "in the conduction band", "spin": "minority", "mean_eV": 3.88, "range_eV": [3.66, 4.21], "filled_percent": 0, "on_the_dopant_percent": 60}], "energies_looked_at_eV": [-1.1, 5.2]}, "TASK, a meta-GGA made for band gaps": {"k_mesh": "3×3×3, through Γ", "spin": "It was started with a moment, and the array's moments are all parallel. An edge's level is the two spins' mean.", "outcome": "Each dopant gives 1 free electron to the host's conduction band, or 9.5×10²⁰ cm⁻³.", "moment_bohr_magnetons": {"cell": 3.07, "in_the_dopant's_sphere": 2.61, "in_its_neighbours'": -0.01}, "undoped_gap_eV": 2.672, "gap_change_eV": 0.037, "conduction_edge": {"shift_eV": -0.016, "weight_kept_percent": 99, "on_the_dopant_percent": 1.3, "minority_spin_over_majority_eV": 0.034}, "valence_edge": {"shift_eV": -0.052, "weight_kept_percent": 87, "on_the_dopant_percent": 0.2, "split_in_the_majority_spin_between": [{"shift_eV": -0.355, "weight_percent": 7}, {"shift_eV": -0.041, "weight_percent": 81}], "minority_spin_over_majority_eV": 0.011}, "free_electrons": {"with_the_dopant": {"fermi_level_above_the_conduction_edge_eV": 1.085, "fermi_level_above_the_valence_edge_eV": 3.794, "absorption_edge's_rise_eV": 1.131, "optical_mass_in_electron_masses": 0.41, "unscreened_plasma_energy_eV": 1.79}, "undoped_in_a_uniform_background": {"gap_change_eV": -0.053, "fermi_level_above_the_conduction_edge_eV": 1.119, "absorption_edge's_rise_eV": 1.081, "optical_mass_in_electron_masses": 0.394, "unscreened_plasma_energy_eV": 1.83}, "undoped_with_rigid_bands": {"fermi_level_above_the_conduction_edge_eV": 1.11, "absorption_edge's_rise_eV": 1.124, "optical_mass_in_electron_masses": 0.396, "unscreened_plasma_energy_eV": 1.82, "states_at_the_fermi_level_per_eV_cm3": 1.6e+21}}, "band_at_the_fermi_surface": {"slope_over_the_undoped_band's": 0.97, "with_only_the_seven_nearest_put_down_to_the_array": 0.97, "with_the_array's_own_slowing": 0.96, "weight_kept_percent": 97, "on_the_dopant_percent": 1.8, "mostly_in_its_shell": "d", "on_the_replaced_atom_when_undoped_percent": 1.7}, "scattering_potential_for_electrons_eV_ang3": 25.0, "impurity_bands_in_the_gap": [{"spin": "majority", "mean_eV": 1.37, "range_eV": [1.19, 1.46], "filled_percent": 100, "on_the_dopant_percent": 64, "on_its_neighbours_percent": 20, "can_hold_electrons": 3}], "dopant's_own_levels": [{"shell": "d", "lies": "in the gap", "spin": "majority", "mean_eV": 1.38, "range_eV": [1.19, 1.46], "filled_percent": 100, "on_the_dopant_percent": 64}, {"shell": "d", "lies": "in the conduction band", "spin": "minority", "mean_eV": 4.77, "range_eV": [4.61, 5.0], "filled_percent": 0, "on_the_dopant_percent": 62}, {"shell": "d", "lies": "in the conduction band", "spin": "majority", "mean_eV": 5.7, "range_eV": [5.51, 5.95], "filled_percent": 0, "on_the_dopant_percent": 35}], "energies_looked_at_eV": [-1.2, 6.2]}, "LAK, a meta-GGA made for gaps and bonding": {"k_mesh": "3×3×3, through Γ", "spin": "It was started with a moment, and the array's moments are all parallel. An edge's level is the two spins' mean.", "outcome": "Each dopant gives 1 free electron to the host's conduction band, or 9.5×10²⁰ cm⁻³.", "moment_bohr_magnetons": {"cell": 3.01, "in_the_dopant's_sphere": 2.46, "in_its_neighbours'": 0.15}, "undoped_gap_eV": 1.913, "gap_change_eV": 0.08, "conduction_edge": {"shift_eV": 0.031, "weight_kept_percent": 97, "on_the_dopant_percent": 2.1, "minority_spin_over_majority_eV": 0.002}, "valence_edge": {"shift_eV": -0.049, "weight_kept_percent": 87, "on_the_dopant_percent": 0.2, "minority_spin_over_majority_eV": 0.017}, "free_electrons": {"with_the_dopant": {"fermi_level_above_the_conduction_edge_eV": 1.138, "fermi_level_above_the_valence_edge_eV": 3.131, "absorption_edge's_rise_eV": 1.219, "optical_mass_in_electron_masses": 0.406, "unscreened_plasma_energy_eV": 1.8}, "undoped_in_a_uniform_background": {"gap_change_eV": -0.006, "fermi_level_above_the_conduction_edge_eV": 1.174, "absorption_edge's_rise_eV": 1.178, "optical_mass_in_electron_masses": 0.391, "unscreened_plasma_energy_eV": 1.83}, "undoped_with_rigid_bands": {"fermi_level_above_the_conduction_edge_eV": 1.172, "absorption_edge's_rise_eV": 1.182, "optical_mass_in_electron_masses": 0.392, "unscreened_plasma_energy_eV": 1.83, "states_at_the_fermi_level_per_eV_cm3": 1.6e+21}}, "band_at_the_fermi_surface": {"slope_over_the_undoped_band's": 0.97, "with_only_the_seven_nearest_put_down_to_the_array": 0.97, "with_the_array's_own_slowing": 0.96, "weight_kept_percent": 97, "on_the_dopant_percent": 1.8, "mostly_in_its_shell": "d", "on_the_replaced_atom_when_undoped_percent": 1.8}, "scattering_potential_for_electrons_eV_ang3": 25.0, "impurity_bands_in_the_gap": [{"spin": "majority", "mean_eV": 1.28, "range_eV": [1.13, 1.35], "filled_percent": 100, "on_the_dopant_percent": 64, "on_its_neighbours_percent": 19, "can_hold_electrons": 3}], "dopant's_own_levels": [{"shell": "d", "lies": "in the gap", "spin": "majority", "mean_eV": 1.28, "range_eV": [1.13, 1.35], "filled_percent": 100, "on_the_dopant_percent": 64}, {"shell": "d", "lies": "in the conduction band", "spin": "minority", "mean_eV": 4.41, "range_eV": [4.13, 4.59], "filled_percent": 0, "on_the_dopant_percent": 62}], "energies_looked_at_eV": [-1.2, 5.5]}, "agreement": "The methods agree on the number of free carriers. At the undoped lattice the gap narrows in HSE06, and widens in r²SCAN, TASK and LAK. Against the rigid bands', the optical mass changes by no more than 8% in HSE06, r²SCAN, TASK and LAK."}, "run_times": ["PBEsol relaxation of a doped cell in VASP, 12 runs (80 atoms): 448 to 2,899 s each on 16 vCPUs (AMD EPYC, Intel Xeon).", "PBEsol relaxation of a doped cell in VASP, 16 runs (40 to 80 atoms): 142 to 1,517 s each on 8 vCPUs (AMD EPYC, Intel Xeon).", "r²SCAN relaxation of a doped cell in VASP, 7 runs (40 to 80 atoms): 1,883 to 8,254 s each on 32 vCPUs (AMD EPYC, Intel Xeon).", "r²SCAN relaxation of a doped cell in VASP, 3 runs (40 atoms): 682 to 1,872 s each on 16 vCPUs (AMD EPYC).", "r²SCAN bands of the doped cell in VASP (80 atoms): 1,694 s on 32 vCPUs (Intel Xeon).", "r²SCAN bands of the undoped cell in VASP (80 atoms): 659 s on 32 vCPUs (AMD EPYC).", "r²SCAN bands of the undoped cell with carriers in a uniform background in VASP (80 atoms): 745 s on 32 vCPUs (AMD EPYC).", "TASK bands of the doped cell in VASP (80 atoms): 3,878 s on 32 vCPUs (AMD EPYC).", "the undoped cell's bands in VASP, with no result: 1,878 s on 32 vCPUs (Intel Xeon).", "TASK bands of the undoped cell in VASP (80 atoms): 966 s on 32 vCPUs (AMD EPYC).", "TASK bands of the undoped cell with carriers in a uniform background in VASP (80 atoms): 1,816 s on 32 vCPUs (AMD EPYC).", "LAK bands of the doped cell in VASP (80 atoms): 1,820 s on 32 vCPUs (Intel Xeon).", "LAK bands of the undoped cell in VASP (80 atoms): 661 s on 32 vCPUs (Intel Xeon).", "LAK bands of the undoped cell with carriers in a uniform background in VASP (80 atoms): 913 s on 32 vCPUs (AMD EPYC).", "HSE06 bands of the doped cell in VASP (80 atoms): 15,916 s on 32 vCPUs (AMD EPYC).", "HSE06 bands of the undoped cell in VASP (80 atoms): 4,072 s on 32 vCPUs (AMD EPYC).", "HSE06 bands of the undoped cell with carriers in a uniform background in VASP (80 atoms): 5,181 s on 32 vCPUs (Intel Xeon).", "r²SCAN stress of the doped cell in VASP (80 atoms): 1,951 s on 32 vCPUs (AMD EPYC).", "r²SCAN stress of the undoped cell in VASP (80 atoms): 1,470 s on 16 vCPUs (AMD EPYC)."]}